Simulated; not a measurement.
{"material": "amorphous Si₀.₇Ta₀.₃O₁.₃₁N₀.₅₆ on GaN", "family": "amorphous insulators on GaN and silicon carbide", "design": {"channel": "GaN", "host": "Si", "guest": "Ta", "share": 0.3, "nitrogen": 0.3}, "what": "one periodic stack of amorphous Si₀.₇Ta₀.₃O₁.₃₁N₀.₅₆ and GaN(0001), with two interfaces", "formula": "Ga120Ta13H18N147O61Si30", "method": "Quenched from the melt with the learned potential PET-MAD, and partly relaxed in r²SCAN with the channel's inner planes held. The barriers use this stack's line-up, HSE06 edges for the channel, and dielectric-dependent PBE0 edges for the vibrating glass. The channel is two mirrored halves, whose backs are capped with hydrogen and face each other across a gap.", "check_against_measurements": {"summary": "Barriers for holes were compared with 18 photoemission values from three groups, mostly of simple oxides on GaN. A change of insulator within one group's values was 0.63 eV off, against 1.03 eV for predicting no change, but among the metal oxides alone it was hardly better than predicting no change. Barriers for electrons failed the same check (1.6 eV off, no better than no change), and oxynitrides, the interface's own dipole and the other properties are unchecked.", "properties": {"barrier for holes": {"bar": "missed, with an error in a change of 0.63 eV, where 0.5 was allowed and predicting no change gives 1.03", "least_change_taken_as_resolved": "0.65 eV"}}, "failed": {"barrier for electrons": "an error in a change of 1.63 eV, against a bar of 0.50 and 1.60 for predicting no change"}}, "known_limit": "Against 12 measured cases on GaN and SiC, ten of this method's conduction edges were within about 0.8 eV, as often high as low. MgO's was about 3 eV too low, and that of an oxide of Al and Ti 1.5 eV too high. So a change in the barrier for electrons between insulators was no better than predicting none.", "caveats": ["By our own rule, a cell is partly crystallised if its cations' strongest Bragg peak is over half a perfect crystal's. Glassy ones have 0.15 to 0.4 of it, and some lie between.", "The hybrid's gaps of these glasses can miss those of real films by about 2 eV either way. Silica's is 9.9 eV against a measured 8.9 (Afanas'ev and Stesmans, 2000), and MgO's barriers on GaN are 2.3 eV for holes and 0.1 for electrons, against a measured 1.2 and 2.8 (Supardan and colleagues, 2019)."], "against_photoemission": "This very pair wasn't compared. In the check's SiO₂ on GaN, the barrier for holes is within 0.1 eV of the median of 2 series of measurements (whose values span 1.2 eV). Nitrogen moves the valence edge, and this design may miss by another amount.", "quench_ps": 13.8, "partly_crystallised": false, "strongest_bragg_peak_of_the_cations": 0.273, "barriers_ev": {"electrons": 2.295, "holes": 0.113}, "r2scan_gap_at_one_k_point_ev": 0.333, "largest_force_left_ev_angstrom": 0.046, "structure_from_learned_potential": {"lattice_angstrom": [[9.567, 5.524, 0.0], [-9.567, 5.524, 0.0], [0.0, 0.0, 47.778]], "sites_fractional": [["Ga", 0.0045, 0.5058, 0.5884], ["Ga", 0.1705, 0.8352, 0.5881], ["Ga", 0.0089, 0.0055, 0.5901], ["Ga", 0.1729, 0.3417, 0.5841], ["Ga", 0.3329, 0.6704, 0.5875], ["Ga", 0.3392, 0.173, 0.5877], ["Ga", 0.4998, 0.5036, 0.5871], ["Ga", 0.6662, 0.8404, 0.5874], ["Ga", 0.5104, 0.0128, 0.5861], ["Ga", 0.671, 0.3394, 0.5849], ["Ga", 0.8378, 0.6715, 0.5803], ["Ga", 0.8495, 0.1711, 0.5877], ["N", 0.1683, 0.6713, 0.573], ["N", 0.3388, 0.0045, 0.5746], ["N", 0.1719, 0.1714, 0.5738], ["N", 0.3379, 0.5076, 0.5721], ["N", 0.499, 0.8397, 0.5738], ["N", 0.5035, 0.3399, 0.5732], ["N", 0.6692, 0.6723, 0.575], ["N", 0.8393, 0.9984, 0.5741], ["N", 0.6796, 0.1732, 0.5737], ["N", 0.8391, 0.5058, 0.5729], ["N", 0.0051, 0.8399, 0.5741], ["N", 0.0061, 0.3425, 0.573], ["Ga", 0.1668, 0.6669, 0.533], ["Ga", 0.334, 0.0003, 0.5332], ["Ga", 0.1672, 0.1668, 0.533], ["Ga", 0.3336, 0.5013, 0.5321], ["Ga", 0.4988, 0.8336, 0.5329], ["Ga", 0.4996, 0.334, 0.5327], ["Ga", 0.6651, 0.6673, 0.5325], ["Ga", 0.8346, 0.9997, 0.5334], ["Ga", 0.6688, 0.1669, 0.5327], ["Ga", 0.8349, 0.4995, 0.5319], ["Ga", 0.0029, 0.8368, 0.5325], ["Ga", 0.0004, 0.3348, 0.5326], ["N", 0.0, 0.5, 0.5195], ["N", 0.1667, 0.8333, 0.5195], ["N", 0.0, 0.0, 0.5195], ["N", 0.1667, 0.3333, 0.5195], ["N", 0.3333, 0.6667, 0.5195], ["N", 0.3333, 0.1667, 0.5195], ["N", 0.5, 0.5, 0.5195], ["N", 0.6667, 0.8333, 0.5195], ["N", 0.5, 0.0, 0.5195], ["N", 0.6667, 0.3333, 0.5195], ["N", 0.8333, 0.6667, 0.5195], ["N", 0.8333, 0.1667, 0.5195], ["Ga", 0.0, 0.5, 0.4785], ["Ga", 0.1667, 0.8333, 0.4785], ["Ga", 0.0, 0.0, 0.4785], ["Ga", 0.1667, 0.3333, 0.4785], ["Ga", 0.3333, 0.6667, 0.4785], ["Ga", 0.3333, 0.1667, 0.4785], ["Ga", 0.5, 0.5, 0.4785], ["Ga", 0.6667, 0.8333, 0.4785], ["Ga", 0.5, 0.0, 0.4785], ["Ga", 0.6667, 0.3333, 0.4785], ["Ga", 0.8333, 0.6667, 0.4785], ["Ga", 0.8333, 0.1667, 0.4785], ["N", 0.1667, 0.6667, 0.4651], ["N", 0.3333, 1.0, 0.4651], ["N", 0.1667, 0.1667, 0.4651], ["N", 0.3333, 0.5, 0.4651], ["N", 0.5, 0.8333, 0.4651], ["N", 0.5, 0.3333, 0.4651], ["N", 0.6667, 0.6667, 0.4651], ["N", 0.8333, 1.0, 0.4651], ["N", 0.6667, 0.1667, 0.4651], ["N", 0.8333, 0.5, 0.4651], ["N", 0.0, 0.8333, 0.4651], ["N", 1.0, 0.3333, 0.4651], ["Ga", 0.1667, 0.6667, 0.4242], ["Ga", 0.3333, 1.0, 0.4242], ["Ga", 0.1667, 0.1667, 0.4242], ["Ga", 0.3333, 0.5, 0.4242], ["Ga", 0.5, 0.8333, 0.4242], ["Ga", 0.5, 0.3333, 0.4242], ["Ga", 0.6667, 0.6667, 0.4242], ["Ga", 0.8333, 1.0, 0.4242], ["Ga", 0.6667, 0.1667, 0.4242], ["Ga", 0.8333, 0.5, 0.4242], ["Ga", 0.0, 0.8333, 0.4242], ["Ga", 1.0, 0.3333, 0.4242], ["N", 0.0, 0.5, 0.4108], ["N", 0.1667, 0.8333, 0.4108], ["N", 0.0, 0.0, 0.4108], ["N", 0.1667, 0.3333, 0.4108], ["N", 0.3333, 0.6667, 0.4108], ["N", 0.3333, 0.1667, 0.4108], ["N", 0.5, 0.5, 0.4108], ["N", 0.6667, 0.8333, 0.4108], ["N", 0.5, 0.0, 0.4108], ["N", 0.6667, 0.3333, 0.4108], ["N", 0.8333, 0.6667, 0.4108], ["N", 0.8333, 0.1667, 0.4108], ["Ga", 0.0, 0.5, 0.3698], ["Ga", 0.1667, 0.8333, 0.3698], ["Ga", 0.0, 0.0, 0.3698], ["Ga", 0.1667, 0.3333, 0.3698], ["Ga", 0.3333, 0.6667, 0.3698], ["Ga", 0.3333, 0.1667, 0.3698], ["Ga", 0.5, 0.5, 0.3698], ["Ga", 0.6667, 0.8333, 0.3698], ["Ga", 0.5, 0.0, 0.3698], ["Ga", 0.6667, 0.3333, 0.3698], ["Ga", 0.8333, 0.6667, 0.3698], ["Ga", 0.8333, 0.1667, 0.3698], ["N", 0.1667, 0.6667, 0.3564], ["N", 0.3333, 1.0, 0.3564], ["N", 0.1667, 0.1667, 0.3564], ["N", 0.3333, 0.5, 0.3564], ["N", 0.5, 0.8333, 0.3564], ["N", 0.5, 0.3333, 0.3564], ["N", 0.6667, 0.6667, 0.3564], ["N", 0.8333, 1.0, 0.3564], ["N", 0.6667, 0.1667, 0.3564], ["N", 0.8333, 0.5, 0.3564], ["N", 0.0, 0.8333, 0.3564], ["N", 1.0, 0.3333, 0.3564], ["H", 0.3333, 1.0, 0.3351], ["H", 0.1667, 0.1667, 0.3351], ["H", 0.3333, 0.5, 0.3351], ["H", 0.5, 0.8333, 0.3351], ["H", 0.6667, 0.6667, 0.3351], ["H", 0.6667, 0.1667, 0.3351], ["H", 0.8333, 0.5, 0.3351], ["H", 0.0, 0.8333, 0.3351], ["H", 1.0, 0.3333, 0.3351], ["Ga", 0.9965, 0.4958, 0.0058], ["Ga", 0.1643, 0.8298, 0.9993], ["Ga", 0.0019, 0.9995, 0.0021], ["Ga", 0.1775, 0.342, 0.9952], ["Ga", 0.3344, 0.6685, 0.0026], ["Ga", 0.3356, 0.1738, 0.9988], ["Ga", 0.5027, 0.5041, 0.0007], ["Ga", 0.6682, 0.8284, 0.0003], ["Ga", 0.5123, 0.0063, 0.0036], ["Ga", 0.6625, 0.3298, 1.0], ["Ga", 0.834, 0.6675, 0.9999], ["Ga", 0.821, 0.1517, 0.9991], ["N", 0.1646, 0.6633, 0.0143], ["N", 0.3378, 0.0036, 0.0105], ["N", 0.1708, 0.172, 0.0123], ["N", 0.336, 0.5042, 0.0144], ["N", 0.5035, 0.8362, 0.0142], ["N", 0.4993, 0.3354, 0.0132], ["N", 0.6699, 0.6666, 0.0146], ["N", 0.8323, 0.9959, 0.0142], ["N", 0.6711, 0.1716, 0.0155], ["N", 0.8291, 0.4945, 0.0137], ["N", 0.0041, 0.8338, 0.0144], ["N", 0.9973, 0.3255, 0.0096], ["Ga", 0.1673, 0.6673, 0.0554], ["Ga", 0.3333, 0.0009, 0.0539], ["Ga", 0.168, 0.1683, 0.0537], ["Ga", 0.3335, 0.4995, 0.0545], ["Ga", 0.5012, 0.8335, 0.0552], ["Ga", 0.4998, 0.3338, 0.0543], ["Ga", 0.6672, 0.6669, 0.0547], ["Ga", 0.8329, 0.999, 0.0546], ["Ga", 0.6682, 0.1681, 0.0555], ["Ga", 0.8312, 0.4995, 0.055], ["Ga", 0.0002, 0.8332, 0.0546], ["Ga", 0.0002, 0.3302, 0.0537], ["N", 0.0, 0.5, 0.0678], ["N", 0.1667, 0.8333, 0.0678], ["N", 0.0, 0.0, 0.0678], ["N", 0.1667, 0.3333, 0.0678], ["N", 0.3333, 0.6667, 0.0678], ["N", 0.3333, 0.1667, 0.0678], ["N", 0.5, 0.5, 0.0678], ["N", 0.6667, 0.8333, 0.0678], ["N", 0.5, 0.0, 0.0678], ["N", 0.6667, 0.3333, 0.0678], ["N", 0.8333, 0.6667, 0.0678], ["N", 0.8333, 0.1667, 0.0678], ["Ga", 0.0, 0.5, 0.1087], ["Ga", 0.1667, 0.8333, 0.1087], ["Ga", 0.0, 0.0, 0.1087], ["Ga", 0.1667, 0.3333, 0.1087], ["Ga", 0.3333, 0.6667, 0.1087], ["Ga", 0.3333, 0.1667, 0.1087], ["Ga", 0.5, 0.5, 0.1087], ["Ga", 0.6667, 0.8333, 0.1087], ["Ga", 0.5, 0.0, 0.1087], ["Ga", 0.6667, 0.3333, 0.1087], ["Ga", 0.8333, 0.6667, 0.1087], ["Ga", 0.8333, 0.1667, 0.1087], ["N", 0.1667, 0.6667, 0.1221], ["N", 0.3333, 1.0, 0.1221], ["N", 0.1667, 0.1667, 0.1221], ["N", 0.3333, 0.5, 0.1221], ["N", 0.5, 0.8333, 0.1221], ["N", 0.5, 0.3333, 0.1221], ["N", 0.6667, 0.6667, 0.1221], ["N", 0.8333, 1.0, 0.1221], ["N", 0.6667, 0.1667, 0.1221], ["N", 0.8333, 0.5, 0.1221], ["N", 0.0, 0.8333, 0.1221], ["N", 1.0, 0.3333, 0.1221], ["Ga", 0.1667, 0.6667, 0.1631], ["Ga", 0.3333, 1.0, 0.1631], ["Ga", 0.1667, 0.1667, 0.1631], ["Ga", 0.3333, 0.5, 0.1631], ["Ga", 0.5, 0.8333, 0.1631], ["Ga", 0.5, 0.3333, 0.1631], ["Ga", 0.6667, 0.6667, 0.1631], ["Ga", 0.8333, 1.0, 0.1631], ["Ga", 0.6667, 0.1667, 0.1631], ["Ga", 0.8333, 0.5, 0.1631], ["Ga", 0.0, 0.8333, 0.1631], ["Ga", 1.0, 0.3333, 0.1631], ["N", 0.0, 0.5, 0.1765], ["N", 0.1667, 0.8333, 0.1765], ["N", 0.0, 0.0, 0.1765], ["N", 0.1667, 0.3333, 0.1765], ["N", 0.3333, 0.6667, 0.1765], ["N", 0.3333, 0.1667, 0.1765], ["N", 0.5, 0.5, 0.1765], ["N", 0.6667, 0.8333, 0.1765], ["N", 0.5, 0.0, 0.1765], ["N", 0.6667, 0.3333, 0.1765], ["N", 0.8333, 0.6667, 0.1765], ["N", 0.8333, 0.1667, 0.1765], ["Ga", 0.0, 0.5, 0.2174], ["Ga", 0.1667, 0.8333, 0.2174], ["Ga", 0.0, 0.0, 0.2174], ["Ga", 0.1667, 0.3333, 0.2174], ["Ga", 0.3333, 0.6667, 0.2174], ["Ga", 0.3333, 0.1667, 0.2174], ["Ga", 0.5, 0.5, 0.2174], ["Ga", 0.6667, 0.8333, 0.2174], ["Ga", 0.5, 0.0, 0.2174], ["Ga", 0.6667, 0.3333, 0.2174], ["Ga", 0.8333, 0.6667, 0.2174], ["Ga", 0.8333, 0.1667, 0.2174], ["N", 0.1667, 0.6667, 0.2308], ["N", 0.3333, 1.0, 0.2308], ["N", 0.1667, 0.1667, 0.2308], ["N", 0.3333, 0.5, 0.2308], ["N", 0.5, 0.8333, 0.2308], ["N", 0.5, 0.3333, 0.2308], ["N", 0.6667, 0.6667, 0.2308], ["N", 0.8333, 1.0, 0.2308], ["N", 0.6667, 0.1667, 0.2308], ["N", 0.8333, 0.5, 0.2308], ["N", 0.0, 0.8333, 0.2308], ["N", 1.0, 0.3333, 0.2308], ["H", 0.3333, 1.0, 0.2522], ["H", 0.1667, 0.1667, 0.2522], ["H", 0.3333, 0.5, 0.2522], ["H", 0.5, 0.8333, 0.2522], ["H", 0.6667, 0.6667, 0.2522], ["H", 0.6667, 0.1667, 0.2522], ["H", 0.8333, 0.5, 0.2522], ["H", 0.0, 0.8333, 0.2522], ["H", 1.0, 0.3333, 0.2522], ["O", 0.3909, 0.4119, 0.9162], ["O", 0.3862, 0.174, 0.6241], ["N", 0.5881, 0.4702, 0.8732], ["O", 0.692, 0.7484, 0.6921], ["O", 0.6305, 0.7239, 0.7455], ["O", 0.7395, 0.0238, 0.6651], ["Si", 0.3308, 0.3743, 0.6908], ["O", 0.6943, 0.3608, 0.7195], ["N", 0.4686, 0.1671, 0.8049], ["O", 0.6487, 0.8007, 0.961], ["Si", 0.8515, 0.8273, 0.8171], ["N", 0.9846, 0.1358, 0.8731], ["N", 0.5362, 0.2415, 0.6707], ["O", 0.4704, 0.524, 0.6239], ["O", 0.1838, 0.6813, 0.7286], ["O", 0.9965, 0.8727, 0.9197], ["N", 0.2885, 0.6312, 0.6263], ["Ta", 0.3259, 0.8214, 0.9369], ["O", 0.6151, 0.2628, 0.9644], ["Si", 0.7786, 0.0642, 0.7379], ["N", 0.5624, 0.2264, 0.8556], ["N", 0.5343, 0.875, 0.9234], ["O", 0.6853, 0.3568, 0.6222], ["O", 0.1021, 0.3156, 0.8238], ["Si", 0.6888, 0.9455, 0.9434], ["O", 0.5498, 0.2663, 0.9118], ["N", 0.2941, 0.9056, 0.8293], ["Si", 0.9937, 0.0105, 0.9318], ["O", 0.7196, 0.3353, 0.7784], ["Si", 0.9311, 0.4212, 0.897], ["O", 0.9788, 0.8256, 0.6689], ["Si", 0.6496, 0.5392, 0.8399], ["O", 0.9447, 0.6169, 0.7077], ["N", 0.2419, 0.173, 0.8383], ["Si", 0.7117, 0.9956, 0.8359], ["Ta", 0.3501, 0.8031, 0.6952], ["O", 0.7936, 0.2753, 0.6611], ["N", 0.3118, 0.3236, 0.7857], ["O", 0.8654, 0.2523, 0.9018], ["O", 0.2857, 0.6031, 0.9173], ["Si", 0.1127, 0.9174, 0.6472], ["O", 0.6933, 0.146, 0.7458], ["O", 0.4659, 0.8823, 0.6644], ["N", 0.9202, 0.1725, 0.6232], ["O", 0.4165, 0.0225, 0.9415], ["O", 0.661, 0.9456, 0.7166], ["Si", 0.6051, 0.9488, 0.6454], ["N", 0.325, 0.4776, 0.8659], ["Si", 0.4626, 0.5014, 0.8861], ["Si", 0.6058, 0.3815, 0.6945], ["Si", 0.0703, 0.5886, 0.7034], ["N", 0.0745, 0.0349, 0.6292], ["O", 0.6208, 0.8496, 0.6237], ["Si", 0.6061, 0.78, 0.716], ["O", 0.4751, 0.4025, 0.705], ["N", 0.1717, 0.7939, 0.9612], ["Ta", 0.369, 0.1096, 0.8434], ["N", 0.8519, 0.9778, 0.8248], ["Si", 0.4924, 0.1941, 0.942], ["O", 0.3678, 0.7082, 0.9643], ["Si", 0.2557, 0.563, 0.8834], ["Si", 0.0477, 0.2897, 0.7035], ["Si", 0.3682, 0.1656, 0.6574], ["Si", 0.8629, 0.1781, 0.6559], ["Ta", 0.3538, 0.1852, 0.7764], ["O", 0.2053, 0.3285, 0.7132], ["N", 0.1536, 0.7411, 0.7894], ["Si", 0.8435, 0.0969, 0.8923], ["O", 0.1873, 0.7755, 0.9085], ["Ta", 0.2411, 0.8192, 0.8697], ["O", 0.7614, 0.7056, 0.8399], ["Si", 0.6492, 0.2427, 0.6456], ["Ta", 0.2447, 0.8386, 0.7556], ["Ta", 0.9987, 0.7118, 0.9368], ["Ta", 0.3749, 0.7887, 0.8071], ["Si", 0.7925, 0.8269, 0.7571], ["O", 0.5105, 0.5045, 0.8232], ["N", 0.8319, 0.9903, 0.7609], ["O", 0.5278, 0.5352, 0.9628], ["N", 0.2404, 0.3925, 0.9588], ["Ta", 0.047, 0.1379, 0.838], ["O", 0.0205, 0.8742, 0.8186], ["O", 0.0849, 0.494, 0.88], ["O", 0.5895, 0.079, 0.629], ["N", 0.838, 0.0101, 0.9228], ["O", 0.7166, 0.5289, 0.6802], ["O", 0.4387, 0.7089, 0.7097], ["Si", 0.2697, 0.29, 0.9382], ["O", 0.2216, 0.9967, 0.7634], ["O", 0.4893, 0.2259, 0.749], ["O", 0.8039, 0.7576, 0.7864], ["N", 0.3718, 0.7511, 0.8721], ["O", 0.2899, 0.2481, 0.6684], ["O", 0.0116, 0.5272, 0.6266], ["O", 0.9935, 0.0092, 0.9651], ["O", 0.2553, 0.005, 0.6664], ["O", 0.8813, 0.7939, 0.732], ["O", 0.9575, 0.5262, 0.9231], ["O", 0.3331, 0.4958, 0.6709], ["Ta", 0.6622, 0.2701, 0.8169], ["O", 0.9177, 0.1819, 0.7215], ["Si", 0.628, 0.3431, 0.8825], ["O", 0.1409, 0.155, 0.9229], ["Si", 0.071, 0.1865, 0.6386], ["N", 0.6847, 0.9714, 0.8727], ["O", 0.3104, 0.0061, 0.8793], ["O", 0.7288, 0.4614, 0.8265], ["O", 0.7982, 0.4191, 0.8813], ["N", 0.1494, 0.8094, 0.627], ["Si", 0.546, 0.8225, 0.8896], ["Si", 0.1159, 0.7998, 0.8189], ["Si", 0.6553, 0.2672, 0.748], ["O", 0.3617, 0.2186, 0.9547], ["O", 0.3528, 0.9357, 0.7188], ["O", 0.2014, 0.3412, 0.6247], ["N", 0.0208, 0.2209, 0.6706], ["O", 0.7394, 0.152, 0.8257], ["N", 0.8657, 0.6598, 0.9629], ["N", 0.1737, 0.6766, 0.6751], ["Si", 0.1539, 0.6599, 0.6388], ["O", 0.0721, 0.7079, 0.8485], ["N", 0.5449, 0.6688, 0.9007], ["Ta", 0.8452, 0.7108, 0.6956], ["O", 0.5618, 0.8836, 0.8213], ["Si", 0.3296, 0.5084, 0.6371], ["N", 0.3185, 0.6026, 0.808], ["Ta", 0.4546, 0.6185, 0.94], ["Ta", 0.3093, 0.4289, 0.8186], ["O", 0.7004, 0.0553, 0.9679], ["O", 0.4143, 0.8617, 0.7695], ["O", 0.0373, 0.4314, 0.7043]]}, "structure_after_r2scan": {"lattice_angstrom": [[9.567, 5.524, 0.0], [-9.567, 5.524, 0.0], [0.0, 0.0, 47.778]], "sites_fractional": [["Ga", 0.9989, 0.501, 0.5881], ["Ga", 0.1643, 0.831, 0.5885], ["Ga", 0.0018, 0.0009, 0.59], ["Ga", 0.1668, 0.3365, 0.5845], ["Ga", 0.326, 0.6655, 0.5881], ["Ga", 0.3329, 0.1685, 0.5877], ["Ga", 0.4931, 0.4993, 0.5881], ["Ga", 0.6601, 0.8372, 0.5879], ["Ga", 0.5043, 0.0087, 0.5869], ["Ga", 0.6648, 0.3353, 0.5854], ["Ga", 0.8333, 0.6683, 0.5812], ["Ga", 0.8417, 0.1672, 0.5877], ["N", 0.1629, 0.6677, 0.573], ["N", 0.3333, 0.0006, 0.5747], ["N", 0.166, 0.1673, 0.5738], ["N", 0.332, 0.5034, 0.5724], ["N", 0.493, 0.8357, 0.5739], ["N", 0.4975, 0.3364, 0.5734], ["N", 0.6636, 0.6684, 0.5755], ["N", 0.8332, 0.9949, 0.574], ["N", 0.6731, 0.1696, 0.5739], ["N", 0.833, 0.5016, 0.5731], ["N", 0.0, 0.8367, 0.5739], ["N", 0.001, 0.3378, 0.573], ["Ga", 0.1665, 0.6668, 0.5331], ["Ga", 0.3334, 0.9997, 0.5335], ["Ga", 0.1666, 0.1664, 0.5331], ["Ga", 0.3329, 0.5009, 0.5325], ["Ga", 0.498, 0.8333, 0.5332], ["Ga", 0.4988, 0.3337, 0.533], ["Ga", 0.6644, 0.6669, 0.533], ["Ga", 0.8339, 0.9991, 0.5335], ["Ga", 0.6679, 0.1664, 0.533], ["Ga", 0.8342, 0.4992, 0.5322], ["Ga", 0.002, 0.836, 0.5327], ["Ga", 0.0001, 0.3343, 0.5327], ["N", 0.0, 0.5, 0.5195], ["N", 0.1667, 0.8333, 0.5195], ["N", 0.0, 0.0, 0.5195], ["N", 0.1667, 0.3333, 0.5195], ["N", 0.3333, 0.6667, 0.5195], ["N", 0.3333, 0.1667, 0.5195], ["N", 0.5, 0.5, 0.5195], ["N", 0.6667, 0.8333, 0.5195], ["N", 0.5, 0.0, 0.5195], ["N", 0.6667, 0.3333, 0.5195], ["N", 0.8333, 0.6667, 0.5195], ["N", 0.8333, 0.1667, 0.5195], ["Ga", 0.0, 0.5, 0.4785], ["Ga", 0.1667, 0.8333, 0.4785], ["Ga", 0.0, 0.0, 0.4785], ["Ga", 0.1667, 0.3333, 0.4785], ["Ga", 0.3333, 0.6667, 0.4785], ["Ga", 0.3333, 0.1667, 0.4785], ["Ga", 0.5, 0.5, 0.4785], ["Ga", 0.6667, 0.8333, 0.4785], ["Ga", 0.5, 0.0, 0.4785], ["Ga", 0.6667, 0.3333, 0.4785], ["Ga", 0.8333, 0.6667, 0.4785], ["Ga", 0.8333, 0.1667, 0.4785], ["N", 0.1667, 0.6667, 0.4651], ["N", 0.3333, 1.0, 0.4651], ["N", 0.1667, 0.1667, 0.4651], ["N", 0.3333, 0.5, 0.4651], ["N", 0.5, 0.8333, 0.4651], ["N", 0.5, 0.3333, 0.4651], ["N", 0.6667, 0.6667, 0.4651], ["N", 0.8333, 1.0, 0.4651], ["N", 0.6667, 0.1667, 0.4651], ["N", 0.8333, 0.5, 0.4651], ["N", 0.0, 0.8333, 0.4651], ["N", 1.0, 0.3333, 0.4651], ["Ga", 0.1667, 0.6667, 0.4242], ["Ga", 0.3333, 1.0, 0.4242], ["Ga", 0.1667, 0.1667, 0.4242], ["Ga", 0.3333, 0.5, 0.4242], ["Ga", 0.5, 0.8333, 0.4242], ["Ga", 0.5, 0.3333, 0.4242], ["Ga", 0.6667, 0.6667, 0.4242], ["Ga", 0.8333, 1.0, 0.4242], ["Ga", 0.6667, 0.1667, 0.4242], ["Ga", 0.8333, 0.5, 0.4242], ["Ga", 0.0, 0.8333, 0.4242], ["Ga", 1.0, 0.3333, 0.4242], ["N", 0.0, 0.5, 0.4108], ["N", 0.1667, 0.8333, 0.4108], ["N", 0.0, 0.0, 0.4108], ["N", 0.1667, 0.3333, 0.4108], ["N", 0.3333, 0.6667, 0.4108], ["N", 0.3333, 0.1667, 0.4108], ["N", 0.5, 0.5, 0.4108], ["N", 0.6667, 0.8333, 0.4108], ["N", 0.5, 0.0, 0.4108], ["N", 0.6667, 0.3333, 0.4108], ["N", 0.8333, 0.6667, 0.4108], ["N", 0.8333, 0.1667, 0.4108], ["Ga", 0.0, 0.5, 0.3698], ["Ga", 0.1667, 0.8333, 0.3698], ["Ga", 0.0, 0.0, 0.3698], ["Ga", 0.1667, 0.3333, 0.3698], ["Ga", 0.3333, 0.6667, 0.3698], ["Ga", 0.3333, 0.1667, 0.3698], ["Ga", 0.5, 0.5, 0.3698], ["Ga", 0.6667, 0.8333, 0.3698], ["Ga", 0.5, 0.0, 0.3698], ["Ga", 0.6667, 0.3333, 0.3698], ["Ga", 0.8333, 0.6667, 0.3698], ["Ga", 0.8333, 0.1667, 0.3698], ["N", 0.1667, 0.6667, 0.3564], ["N", 0.3333, 1.0, 0.3564], ["N", 0.1667, 0.1667, 0.3564], ["N", 0.3333, 0.5, 0.3564], ["N", 0.5, 0.8333, 0.3564], ["N", 0.5, 0.3333, 0.3564], ["N", 0.6667, 0.6667, 0.3564], ["N", 0.8333, 1.0, 0.3564], ["N", 0.6667, 0.1667, 0.3564], ["N", 0.8333, 0.5, 0.3564], ["N", 0.0, 0.8333, 0.3564], ["N", 1.0, 0.3333, 0.3564], ["H", 0.3333, 1.0, 0.3351], ["H", 0.1667, 0.1667, 0.3351], ["H", 0.3333, 0.5, 0.3351], ["H", 0.5, 0.8333, 0.3351], ["H", 0.6667, 0.6667, 0.3351], ["H", 0.6667, 0.1667, 0.3351], ["H", 0.8333, 0.5, 0.3351], ["H", 0.0, 0.8333, 0.3351], ["H", 1.0, 0.3333, 0.3351], ["Ga", 0.9962, 0.4963, 0.0047], ["Ga", 0.1649, 0.8274, 0.9985], ["Ga", 0.0011, 0.9968, 0.002], ["Ga", 0.1776, 0.34, 0.9956], ["Ga", 0.3343, 0.6671, 0.003], ["Ga", 0.3351, 0.1699, 0.9984], ["Ga", 0.5022, 0.5012, 0.0011], ["Ga", 0.6664, 0.826, 0.0004], ["Ga", 0.5174, 0.0069, 0.9995], ["Ga", 0.6607, 0.3268, 0.0001], ["Ga", 0.833, 0.665, 0.9999], ["Ga", 0.8201, 0.1496, 0.9993], ["N", 0.1645, 0.6614, 0.0146], ["N", 0.3395, 0.001, 0.01], ["N", 0.1702, 0.169, 0.0123], ["N", 0.336, 0.5024, 0.0145], ["N", 0.503, 0.8359, 0.0139], ["N", 0.4979, 0.3324, 0.0135], ["N", 0.6695, 0.6649, 0.0147], ["N", 0.8318, 0.9941, 0.0143], ["N", 0.6711, 0.1695, 0.0154], ["N", 0.828, 0.4917, 0.0139], ["N", 0.0044, 0.8313, 0.0142], ["N", 0.9972, 0.3251, 0.0095], ["Ga", 0.167, 0.6672, 0.0553], ["Ga", 0.3344, 0.0006, 0.0529], ["Ga", 0.168, 0.1678, 0.0535], ["Ga", 0.3336, 0.4996, 0.0545], ["Ga", 0.5013, 0.8346, 0.0546], ["Ga", 0.4994, 0.3332, 0.0542], ["Ga", 0.6672, 0.6667, 0.0547], ["Ga", 0.8328, 0.9989, 0.0546], ["Ga", 0.6672, 0.1671, 0.0551], ["Ga", 0.8312, 0.4989, 0.0547], ["Ga", 0.0006, 0.8329, 0.0543], ["Ga", 0.9999, 0.3304, 0.0534], ["N", 0.0, 0.5, 0.0678], ["N", 0.1667, 0.8333, 0.0678], ["N", 0.0, 0.0, 0.0678], ["N", 0.1667, 0.3333, 0.0678], ["N", 0.3333, 0.6667, 0.0678], ["N", 0.3333, 0.1667, 0.0678], ["N", 0.5, 0.5, 0.0678], ["N", 0.6667, 0.8333, 0.0678], ["N", 0.5, 0.0, 0.0678], ["N", 0.6667, 0.3333, 0.0678], ["N", 0.8333, 0.6667, 0.0678], ["N", 0.8333, 0.1667, 0.0678], ["Ga", 0.0, 0.5, 0.1087], ["Ga", 0.1667, 0.8333, 0.1087], ["Ga", 0.0, 0.0, 0.1087], ["Ga", 0.1667, 0.3333, 0.1087], ["Ga", 0.3333, 0.6667, 0.1087], ["Ga", 0.3333, 0.1667, 0.1087], ["Ga", 0.5, 0.5, 0.1087], ["Ga", 0.6667, 0.8333, 0.1087], ["Ga", 0.5, 0.0, 0.1087], ["Ga", 0.6667, 0.3333, 0.1087], ["Ga", 0.8333, 0.6667, 0.1087], ["Ga", 0.8333, 0.1667, 0.1087], ["N", 0.1667, 0.6667, 0.1221], ["N", 0.3333, 1.0, 0.1221], ["N", 0.1667, 0.1667, 0.1221], ["N", 0.3333, 0.5, 0.1221], ["N", 0.5, 0.8333, 0.1221], ["N", 0.5, 0.3333, 0.1221], ["N", 0.6667, 0.6667, 0.1221], ["N", 0.8333, 1.0, 0.1221], ["N", 0.6667, 0.1667, 0.1221], ["N", 0.8333, 0.5, 0.1221], ["N", 0.0, 0.8333, 0.1221], ["N", 1.0, 0.3333, 0.1221], ["Ga", 0.1667, 0.6667, 0.1631], ["Ga", 0.3333, 1.0, 0.1631], ["Ga", 0.1667, 0.1667, 0.1631], ["Ga", 0.3333, 0.5, 0.1631], ["Ga", 0.5, 0.8333, 0.1631], ["Ga", 0.5, 0.3333, 0.1631], ["Ga", 0.6667, 0.6667, 0.1631], ["Ga", 0.8333, 1.0, 0.1631], ["Ga", 0.6667, 0.1667, 0.1631], ["Ga", 0.8333, 0.5, 0.1631], ["Ga", 0.0, 0.8333, 0.1631], ["Ga", 1.0, 0.3333, 0.1631], ["N", 0.0, 0.5, 0.1765], ["N", 0.1667, 0.8333, 0.1765], ["N", 0.0, 0.0, 0.1765], ["N", 0.1667, 0.3333, 0.1765], ["N", 0.3333, 0.6667, 0.1765], ["N", 0.3333, 0.1667, 0.1765], ["N", 0.5, 0.5, 0.1765], ["N", 0.6667, 0.8333, 0.1765], ["N", 0.5, 0.0, 0.1765], ["N", 0.6667, 0.3333, 0.1765], ["N", 0.8333, 0.6667, 0.1765], ["N", 0.8333, 0.1667, 0.1765], ["Ga", 0.0, 0.5, 0.2174], ["Ga", 0.1667, 0.8333, 0.2174], ["Ga", 0.0, 0.0, 0.2174], ["Ga", 0.1667, 0.3333, 0.2174], ["Ga", 0.3333, 0.6667, 0.2174], ["Ga", 0.3333, 0.1667, 0.2174], ["Ga", 0.5, 0.5, 0.2174], ["Ga", 0.6667, 0.8333, 0.2174], ["Ga", 0.5, 0.0, 0.2174], ["Ga", 0.6667, 0.3333, 0.2174], ["Ga", 0.8333, 0.6667, 0.2174], ["Ga", 0.8333, 0.1667, 0.2174], ["N", 0.1667, 0.6667, 0.2308], ["N", 0.3333, 1.0, 0.2308], ["N", 0.1667, 0.1667, 0.2308], ["N", 0.3333, 0.5, 0.2308], ["N", 0.5, 0.8333, 0.2308], ["N", 0.5, 0.3333, 0.2308], ["N", 0.6667, 0.6667, 0.2308], ["N", 0.8333, 1.0, 0.2308], ["N", 0.6667, 0.1667, 0.2308], ["N", 0.8333, 0.5, 0.2308], ["N", 0.0, 0.8333, 0.2308], ["N", 1.0, 0.3333, 0.2308], ["H", 0.3333, 1.0, 0.2522], ["H", 0.1667, 0.1667, 0.2522], ["H", 0.3333, 0.5, 0.2522], ["H", 0.5, 0.8333, 0.2522], ["H", 0.6667, 0.6667, 0.2522], ["H", 0.6667, 0.1667, 0.2522], ["H", 0.8333, 0.5, 0.2522], ["H", 0.0, 0.8333, 0.2522], ["H", 1.0, 0.3333, 0.2522], ["O", 0.3841, 0.3952, 0.917], ["O", 0.3634, 0.16, 0.6245], ["N", 0.5789, 0.4535, 0.8739], ["O", 0.6625, 0.7273, 0.6918], ["O", 0.6039, 0.7006, 0.7454], ["O", 0.718, 0.0141, 0.6656], ["Si", 0.3037, 0.3574, 0.6914], ["O", 0.6635, 0.3432, 0.7208], ["N", 0.4576, 0.1396, 0.8055], ["O", 0.641, 0.7903, 0.9617], ["Si", 0.8346, 0.8071, 0.8164], ["N", 0.975, 0.1041, 0.8737], ["N", 0.5107, 0.2258, 0.6711], ["O", 0.4531, 0.5104, 0.6246], ["O", 0.1584, 0.6636, 0.7283], ["O", 0.9873, 0.8578, 0.9201], ["N", 0.2738, 0.6211, 0.6265], ["Ta", 0.3143, 0.8008, 0.936], ["O", 0.6006, 0.2437, 0.9658], ["Si", 0.7474, 0.0419, 0.7378], ["N", 0.5489, 0.2049, 0.8565], ["N", 0.5243, 0.861, 0.9236], ["O", 0.6614, 0.3438, 0.6226], ["O", 0.0917, 0.295, 0.8266], ["Si", 0.6776, 0.9319, 0.9435], ["O", 0.5398, 0.2476, 0.9124], ["N", 0.2763, 0.8769, 0.8294], ["Si", 0.9823, 0.9947, 0.9319], ["O", 0.6992, 0.3146, 0.7788], ["Si", 0.9209, 0.4033, 0.8971], ["O", 0.9533, 0.8097, 0.6679], ["Si", 0.6356, 0.5199, 0.8402], ["O", 0.9196, 0.6007, 0.707], ["N", 0.226, 0.138, 0.8365], ["Si", 0.6982, 0.9766, 0.8357], ["Ta", 0.3284, 0.7854, 0.6955], ["O", 0.7704, 0.2636, 0.6613], ["N", 0.291, 0.3042, 0.7866], ["O", 0.8626, 0.2353, 0.901], ["O", 0.2732, 0.5854, 0.9186], ["Si", 0.0898, 0.9037, 0.6472], ["O", 0.661, 0.1236, 0.7449], ["O", 0.4438, 0.8635, 0.6642], ["N", 0.9015, 0.1639, 0.6237], ["O", 0.4082, 0.0044, 0.9433], ["O", 0.6289, 0.9221, 0.7164], ["Si", 0.5849, 0.9356, 0.6458], ["N", 0.3137, 0.4577, 0.8674], ["Si", 0.4537, 0.4844, 0.8867], ["Si", 0.5786, 0.3645, 0.6953], ["Si", 0.045, 0.5712, 0.7033], ["N", 0.0548, 0.0241, 0.6294], ["O", 0.6069, 0.8407, 0.624], ["Si", 0.5776, 0.757, 0.7162], ["O", 0.4468, 0.3834, 0.7058], ["N", 0.1626, 0.778, 0.9609], ["Ta", 0.358, 0.0831, 0.8433], ["N", 0.8373, 0.9585, 0.8246], ["Si", 0.4818, 0.1755, 0.9424], ["O", 0.3597, 0.6935, 0.9646], ["Si", 0.2458, 0.5446, 0.8843], ["Si", 0.02, 0.2716, 0.7044], ["Si", 0.3431, 0.1511, 0.6577], ["Si", 0.8416, 0.1679, 0.6561], ["Ta", 0.3289, 0.1597, 0.7798], ["O", 0.1782, 0.311, 0.7138], ["N", 0.1323, 0.7175, 0.7891], ["Si", 0.834, 0.0768, 0.8917], ["O", 0.1713, 0.7544, 0.9088], ["Ta", 0.2247, 0.7921, 0.8693], ["O", 0.7442, 0.687, 0.8397], ["Si", 0.6253, 0.23, 0.6461], ["Ta", 0.2201, 0.8184, 0.7557], ["Ta", 0.9879, 0.6944, 0.9364], ["Ta", 0.3621, 0.7725, 0.8061], ["Si", 0.7658, 0.8084, 0.7569], ["O", 0.4944, 0.4835, 0.8239], ["N", 0.7962, 0.9676, 0.7614], ["O", 0.5253, 0.5235, 0.9633], ["N", 0.2397, 0.3837, 0.9591], ["Ta", 0.033, 0.112, 0.8379], ["O", 0.0024, 0.8503, 0.8186], ["O", 0.076, 0.4814, 0.8804], ["O", 0.5682, 0.0656, 0.6292], ["N", 0.8267, 0.9952, 0.9233], ["O", 0.6893, 0.5105, 0.6806], ["O", 0.4092, 0.6851, 0.7106], ["Si", 0.2617, 0.2756, 0.9385], ["O", 0.1983, 0.976, 0.7652], ["O", 0.4615, 0.2049, 0.7516], ["O", 0.7843, 0.7395, 0.7858], ["N", 0.3609, 0.7319, 0.8738], ["O", 0.263, 0.2324, 0.6686], ["O", 0.9965, 0.5146, 0.6261], ["O", 0.9804, 0.9916, 0.9653], ["O", 0.2305, 0.9908, 0.6669], ["O", 0.855, 0.7779, 0.7312], ["O", 0.9461, 0.5054, 0.9238], ["O", 0.3105, 0.4806, 0.6714], ["Ta", 0.6508, 0.2511, 0.8173], ["O", 0.8877, 0.1589, 0.7211], ["Si", 0.6162, 0.324, 0.8826], ["O", 0.1305, 0.141, 0.924], ["Si", 0.0513, 0.1759, 0.6393], ["N", 0.6741, 0.9522, 0.8728], ["O", 0.2996, 0.979, 0.8793], ["O", 0.7149, 0.442, 0.8272], ["O", 0.7865, 0.3988, 0.882], ["N", 0.13, 0.797, 0.6271], ["Si", 0.5352, 0.8051, 0.89], ["Si", 0.096, 0.7735, 0.819], ["Si", 0.6265, 0.2464, 0.7487], ["O", 0.3516, 0.2021, 0.9552], ["O", 0.3289, 0.9169, 0.719], ["O", 0.1832, 0.3312, 0.625], ["N", 0.9984, 0.2096, 0.671], ["O", 0.7302, 0.1354, 0.8269], ["N", 0.86, 0.6455, 0.9633], ["N", 0.1509, 0.6584, 0.6752], ["Si", 0.1366, 0.6477, 0.639], ["O", 0.0522, 0.683, 0.8486], ["N", 0.5323, 0.6509, 0.9018], ["Ta", 0.8198, 0.6948, 0.6951], ["O", 0.5469, 0.8662, 0.8214], ["Si", 0.3127, 0.497, 0.6377], ["N", 0.3026, 0.5853, 0.8089], ["Ta", 0.444, 0.6002, 0.9408], ["Ta", 0.2948, 0.4131, 0.8189], ["O", 0.6862, 0.0408, 0.9688], ["O", 0.3913, 0.8391, 0.7684], ["O", 0.0087, 0.4128, 0.7054]]}, "definitions": "The barrier for holes is the channel's valence edge less the insulator's, and that for electrons is the insulator's conduction edge less the channel's. By our own rule, the glass's valence edge passes over one filled level for every 20 anions, which in oxides usually puts it 0.2 to 0.7 eV under the highest, and with nitrogen can put it further. Its conduction edge passes over up to as many empty levels that are spread over fewer than ten atoms.", "run_times": ["r²SCAN and HSE06 on the channel's crystal (4 atoms): 11 s on 16 vCPUs (Intel Xeon).", "melt, quench and vibrations of the glass with PET-MAD, 6 runs (115 atoms): 1,551 to 2,114 s each on 4 vCPUs (AMD EPYC).", "r²SCAN relaxation of the glass in the DFT code, 6 runs (115 atoms): 243 to 648 s each on 16 vCPUs (AMD EPYC, Intel Xeon).", "levels of the glass in the DFT code, once with HSE06 and twice with dielectric-dependent PBE0, 6 runs (115 atoms): 191 to 747 s each on 16 vCPUs (AMD EPYC, Intel Xeon).", "melt and quench of the insulator on the channel with PET-MAD, 10 runs (299 atoms): 1,146 to 1,755 s each on 16 vCPUs (AMD EPYC, Intel Xeon).", "r²SCAN relaxation of the stack in the DFT code, 10 runs (389 atoms): 468 to 1,079 s each on 16 vCPUs (AMD EPYC, Intel Xeon)."]}